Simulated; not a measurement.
{"formula": "CaMgIn4", "space_group": "Immm", "property": "orbital make-up of the electronic states", "method": {"name": "r²SCAN, with Löwdin's projections of the states", "program": "our DFT code", "known_error": "In our tests on 61 crystals, our DFT code and VASP agreed within 0.05 eV on a centre and 1 point on a share nine times in ten, but another choice of orbitals often changes a share by 10 to 60% of itself, and typically moves a centre by 0.1 eV, or by 0.3 for an early metal's d and 0.7 for a metal's p."}, "notes": ["Our DFT code projects the states on free atoms' orbitals, made orthogonal by Löwdin's method, and our own script averages over energy, so counts and shares are approximate.", "A shell's centre is the mean energy of the middle 80% of its filled states, over all its element's atoms, and its marks are the means around their 10% and 90% points. Its count includes its share of the bonds, so a formally empty shell has one too.", "Energies are from the Fermi level, and states are counted down to −17 eV. A shell may have gaps between its marks, so its centre is a mean and needn't be a level. Weight in a distant band can pull a mark far out, and the centre too.", "Densities of states are of both spins, and are converged to about 5%, except beside narrow peaks and in dips. Those at the Fermi level are averaged over about 0.1 eV, so beside a steep edge they take in its tail.", "The rest of the states lies in shells that aren't named, such as most elements' outer s, or in no orbital, as between the atoms. Most metals' empty p shells aren't projected on, so their neighbours' counts and shares take in part of that weight.", "The empty d shell of Ca is projected on for the shares, and not for the counts.", "The d shell of Ca is wide enough to take in part of the neighbours' states, so its weight at the Fermi level can be too high.", "These states are calculated without spin–orbit coupling, which would split In 5p."], "values": {"filled_shells": {"In 5s": {"electrons_per_atom": 1.2, "centre_eV": -5.85, "lower_mark_eV": -8.6, "upper_mark_eV": -1.9}, "In 5p": {"electrons_per_atom": 2.5, "centre_eV": -2.87, "lower_mark_eV": -6.9, "upper_mark_eV": -0.7}}, "states_at_the_fermi_level_per_eV_per_atom": 0.33, "mean_states_per_eV_per_atom_in_ranges_from_the_fermi_level": {"−1.5 to 0 eV": 0.41, "−0.3 to 0 eV": 0.36, "0 to 0.3 eV": 0.31, "0 to 1.5 eV": 0.41}, "shares_at_the_fermi_level_percent": {"In 5p": 57, "Ca 3d": 18, "In 5s": 12, "the rest": 13}, "states_at_the_fermi_level_per_eV_per_atom_of_its_element": {"Ca 3d": 0.36, "In 5s": 0.058, "In 5p": 0.29}}, "structure": {"cell": {"a": 4.707, "b": 7.502, "c": 8.91}, "sites": [["Ca", "2a", 0, 0, 0], ["Mg", "2d", 0.5, 0, 0.5], ["In", "8l", 0, 0.2016, 0.3367]], "relaxed_in": "r²SCAN", "starting_structure": "a calculated one from the Alexandria database"}, "ground_state": {"method": "r²SCAN", "program": "our DFT code", "energy_above_hull_meV_per_atom": 43, "magnetic_order": "none"}, "notes_on_the_results": {"notes": ["Within 1.5 eV of the Fermi level the density of states, per eV and atom and averaged over about 0.1 eV, is highest (0.56) at +1.45 eV. Within 1.5 eV of the Fermi level it is lowest (0.30) at +0.20 eV."]}, "run_times": {"this_property": ["Our DFT code, r²SCAN single point with density of states, 2 runs (6 atoms, 9×9×9 k-mesh, 17×17×17 k-mesh for the density of states): 17 s each on 16 vCPUs (AMD EPYC).", "Of these, the runs added for the analysis of the shells (methods run: r²SCAN) used 4.5 vCPU-minutes.", "Of these, the runs added for the analysis of the Fermi level (methods run: r²SCAN) used 4.5 vCPU-minutes.", "A calculation may also rest on runs that weren't added for it."]}}